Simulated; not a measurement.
{"formula": "Bi4GeS7", "space_group": "P-3m1", "property": "orbital make-up of the electronic states", "method": {"name": "r²SCAN+rVV10, with Löwdin's projections of the states", "program": "our DFT code", "known_error": "In our tests on 61 crystals, our DFT code and VASP agreed within 0.05 eV on a centre and 1 point on a share nine times in ten, but another choice of orbitals often changes a share by 10 to 60% of itself, and typically moves a centre by 0.1 eV, or by 0.3 for an early metal's d and 0.7 for a metal's p."}, "notes": ["Our DFT code projects the states on free atoms' orbitals, made orthogonal by Löwdin's method, and our own script averages over energy, so counts and shares are approximate.", "A shell's centre is the mean energy of the middle 80% of its filled states, over all its element's atoms, and its marks are the means around their 10% and 90% points. Its count includes its share of the bonds, so a formally empty shell has one too.", "Energies are from the valence-band top, and states are counted down to −17 eV. A shell may have gaps between its marks, so its centre is a mean and needn't be a level. Weight in a distant band can pull a mark far out, and the centre too.", "The shares of the highest filled and the lowest empty state are means over any states that are degenerate with them. Those within 0.3 eV can differ, since a flatter band nearby can outweigh that state.", "The rest of the states lies in shells that aren't named, such as most elements' outer s, or in no orbital, as between the atoms.", "These states are calculated without spin–orbit coupling, which would split Bi 6p, and could mix or swap the make-up of the band edges.", "The remaining notes are on the crystal's structure and ground state.", "The ground state's two gaps alone don't show whether spin–orbit coupling has inverted the bands.", "Without spin–orbit coupling, the gap in r²SCAN+rVV10 of a compound of Pb, Bi or Po can be far wider than the real one, as it is in PbTe and Bi₂Te₃.", "With spin–orbit coupling a gap in r²SCAN+rVV10 is usually too narrow, unless the bands are inverted, so it needn't be nearer the real one than the gap without."], "values": {"filled_shells": {"Bi 6s": {"electrons_per_atom": 2.0, "centre_eV": -10.18, "lower_mark_eV": -13.8, "upper_mark_eV": -3.0}, "Bi 6p": {"electrons_per_atom": 2.2, "centre_eV": null, "lower_mark_eV": null, "upper_mark_eV": -2.0}, "Ge 4s": {"electrons_per_atom": 1.9, "centre_eV": -6.35, "lower_mark_eV": -10.2, "upper_mark_eV": -0.3}, "Ge 4p": {"electrons_per_atom": 1.8, "centre_eV": null, "lower_mark_eV": null, "upper_mark_eV": -1.7}, "S 3p": {"electrons_per_atom": 4.6, "centre_eV": -2.56, "lower_mark_eV": -5.5, "upper_mark_eV": -0.7}}, "shares_within_0.3_eV_of_the_valence_band_top_percent": {"S 3p": 73, "Ge 4s": 13, "Bi 6s": 7, "Bi 6p": 3, "the rest": 3}, "shares_within_0.3_eV_of_the_conduction_band_bottom_percent": {"Bi 6p": 49, "Ge 4p": 20, "S 3p": 7, "Bi 6s": 1, "the rest": 23}, "shares_of_the_highest_filled_state_percent": {"S 3p": 75, "Ge 4s": 11, "Bi 6s": 10, "Bi 6p": 1, "the rest": 3}, "shares_of_the_lowest_empty_state_percent": {"Bi 6p": 41, "Ge 4p": 31, "S 3p": 2, "Bi 6s": 1, "the rest": 26}}, "structure": {"cell": {"a": 3.984, "c": 21.875}, "sites": [["Bi", "2d", "1/3", "2/3", 0.1546], ["Bi", "2d", "1/3", "2/3", 0.4142], ["Ge", "1a", 0, 0, 0], ["S", "1b", 0, 0, 0.5], ["S", "2c", 0, 0, 0.2208], ["S", "2d", "1/3", "2/3", 0.652], ["S", "2d", "1/3", "2/3", 0.9321]], "relaxed_in": "r²SCAN+rVV10", "starting_structure": "a calculated one, made by putting other elements into a structure from the Materials Project or the Crystallography Open Database and relaxing it with the learned potential PET-OMat"}, "ground_state": {"method": "r²SCAN+rVV10", "program": "our DFT code", "energy_above_hull_meV_per_atom": 55, "magnetic_order": "none"}, "notes_on_the_results": {"notes": ["Part of Bi 6p lies far down, among the s bands, which pull its lower mark down to −12.5 eV, and can pull its centre too, which comes out at −4.49 eV, so neither is given as a value.", "Part of Ge 4p lies far down, among the s bands, which pull its lower mark down to −12.9 eV, and can pull its centre too, which comes out at −4.51 eV, so neither is given as a value."]}, "run_times": {"this_property": ["Our DFT code, r²SCAN+rVV10 single point with density of states (12 atoms, 243 k-points, 768-point k-mesh for the density of states): 20 s on 16 vCPUs (AMD EPYC)."]}}